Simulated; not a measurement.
{"formula": "Mg10ZnIn6", "space_group": "P-31m", "property": "optical response and colour of a metal", "method": {"name": "r²SCAN", "program": "dft", "known_error": "In our tests on 21 metals, its reflectance near 633 nm missed the measured one by 4 percentage points in the median, but by 19 to 28 in copper, TiN and AuAl₂, and in an earlier test by 38 in VN."}, "notes": ["The spectrum is that of independent particles, without local fields or spin–orbit coupling. The free electrons' damping isn't calculated, but taken as 0.1 eV. The transitions between bands are smeared by 0.1 eV, and their lifetimes, which would smooth peaks and dips, are left out.", "A reflectance is a flat surface's at normal incidence, and the colour is that of its mirror reflection in daylight. They and ε are means over polarisations. The film is free-standing and has that mean ε, and the sunlight is AM1.5G. The sphere is far smaller than the wavelength, and a value for a range is a mean over photon energy.", "The lowest plasmon is taken as the first energy at which ε₁ rises through zero with an ε₂ under 2, or under 5 if that zero is sharp. The strongest peak of energy loss can lie far higher. Over 8 eV ε₁ often grazes zero, so the plasmon can be many eV wide, and another zero could have counted. Its energy hasn't been tested against measurement."], "structure": {"cell": {"a": 8.611, "c": 6.022}, "sites": [["Mg", "2c", "1/3", "2/3", 0], ["Mg", "2d", "1/3", "2/3", 0.5], ["Mg", "6k", 0.2611, 0, 0.2732], ["Zn", "1a", 0, 0, 0], ["In", "6k", 0.3873, 0, 0.759]], "relaxed_in": "r²SCAN", "starting_structure": "a calculated one from the Alexandria database"}, "values": {"unscreened_plasma_energy_of_free_electrons_eV": 5.86, "least_unscreened_plasma_energy_over_polarisations_eV": 5.68, "polarisation_of_plasmon_and_onset": "none, as they are those of the mean ε", "lowest_plasmon_eV": 11.4, "interband_onset_eV": null, "reflectance_percent": {"450 nm": 82, "550 nm": 82, "633 nm": 83, "650 nm": 83}, "permittivity_at_633_nm": {"ε1": -30, "ε2": 19}, "interband_ε2": {"0.5 eV": 170, "0.75 eV": 72, "1 eV": 54, "1.25 eV": 41, "1.5 eV": 34, "2 eV": 17, "3 eV": 6.7, "5 eV": 1.3}, "plasmonic_quality_−ε1/ε2_at_633_nm": 1.6, "colour_CIELAB": {"L*": 93, "a*": 1, "b*": 0, "C*": 1}, "sunlight_absorbed_by_an_opaque_piece_percent": 16, "daylight_through_a_10_nm_film_percent": 18, "width_of_hyperbolic_range_eV": 0.0, "absorption_of_a_small_sphere_in_water_um2_per_um3": {"400 to 700 nm": 7.4, "700 to 1350 nm": 1.9}, "mean_interband_ε2_from_800_to_2500_nm": 63}, "ground_state": {"method": "r²SCAN", "program": "dft", "energy_above_hull_meV_per_atom": 62, "magnetic_order": "none"}, "notes_on_the_results": {"notes": ["The free electrons' plasma energy is 5.86 eV (5.7 across c and 6.2 along c). With the transitions between bands, the lowest plasmon lies at 11.40 eV, where the mean ε₁ rises through zero and ε₂, with the free electrons' part, is 0.13.", "The mean ε₂ of the transitions between bands is already over 1 at 0.3 eV, the lowest energy that is looked at, so no onset is given. A clear window, in which it stays under 1 just above the plasmon, is looked for only where the plasmon lies under 5 eV.", "At 633 nm, depending on the polarisation, it reflects 85% across c and 80% along c, a contrast of 5 points.", "The absorption of a small sphere of it in water has no strong, clear peak between 0.5 and 5 eV, but rises to 157 μm² per μm³ by 5 eV. The sphere's plasmon needs ε₁ near −3.5 and a small ε₂."]}, "run_times": {"this_property": ["r²SCAN single point with independent-particle optics (17 atoms, 175 k-points, 206 bands, k·p interpolation between the k-points): 3.7 min on 4 vCPUs (Intel Xeon)."]}}